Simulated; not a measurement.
{"formula": "CaTi2O5", "space_group": "Pbam", "property": "point defect", "of": {"defect": "F on O's site", "site": ["O", "4f", 0, 0.5, 0.2871]}, "method": {"name": "r²SCAN supercell at one k-point, searched from several starting structures in PBEsol, corrected for its size, and set against HSE06's band edges", "program": "VASP 6.6.1, with our DFT code for the band edges and the permittivity, and pydefect 0.10.1 for the correction"}, "notes": ["Only the nearest neighbours are listed, so longer bonds may be left out. In such a compound of Ti, HSE06's gap may be too wide as well as too narrow, and the levels' depths err with it. The edges' error also passes into the formation energies of charged states, and of those with a shallow or localised carrier.", "The remaining notes are on the crystal's structure and ground state.", "In a wide-gap oxide of Ti, V, Nb, Ta, Mo or W, the gap in r²SCAN is typically 0 to 15% below the measured edge of absorption, by our tests."], "caution": "Some of these results are doubtful; see the notes after them.", "values": {"host_band_gap_eV": 4.29, "stable_charges": [1], "further_charges_may_be_stable": true, "transition_levels": [], "formation_energy_with_fermi_level_at_valence_band_top_eV": {"+1": -3.51}, "formation_energy_with_fermi_level_in_mid_gap_eV": -1.36, "growth_for_these_energies": {"favours_the_defect": "most", "chemical_potentials_from_elements_at_0_K_eV": {"F": -4.88, "O": -4.23}, "in_equilibrium_with": ["solid CaTiO₃ from the Materials Project", "solid CaF₂ from the Materials Project", "solid Ti₄O₇ from the Materials Project"]}}, "structure": {"cell": {"a": 7.559, "b": 8.531, "c": 5.854}, "sites": [["Ca", "4g", 0.1362, 0.3353, 0], ["Ti", "4e", 0, 0, 0.2407], ["Ti", "4h", 0.1152, 0.6424, 0.5], ["O", "4f", 0, 0.5, 0.2871], ["O", "4g", 0.1566, 0.0564, 0], ["O", "4h", 0.1585, 0.0742, 0.5], ["O", "8i", 0.1046, 0.7946, 0.2606]], "relaxed_in": "r²SCAN", "starting_structure": "a guess, made by putting other elements into another crystal's structure, and relaxing or resizing it with learned potentials"}, "ground_state": {"method": "r²SCAN", "program": "our DFT code", "energy_above_hull_meV_per_atom": 0, "magnetic_order": "none"}, "notes_on_the_results": {"notes": ["Charges from +1 to −1 were calculated, in a supercell of 64 atoms whose images lie 9.6 Å apart. There, at one mean-value k-point, away from Γ, VASP relaxed eleven defect structures with PBEsol, and then, with r²SCAN, the best at each charge that the defect held. A relaxation stops, often at its first step in the second functional, once it is predicted to gain under 4 meV more in the first or 8 meV in the second, and that gain is counted. One that runs out of steps may have up to 50 meV left. The size correction (after Kumagai and Oba) uses a static permittivity of 15 to 44 by axis. Of three sites it is on the one that is lowest at a charge of +1, by 0.46 and 0.84 eV in PBEsol. Its other charges were started only there, and on another site its levels may differ. Of the four sites that O has, only three were calculated.", "Aligned by the mean electrostatic potential, HSE06's valence-band top lies 0.66 eV below r²SCAN's, and its conduction-band bottom 0.56 eV above r²SCAN's, whose gap is 3.07 eV with the supercell's settings. Unless it is said below, a deep level stays put while those edges move, so its depth changes by that edge's shift.", "It isn't known whether the defect can turn negative.", "At a charge of +1, it has 2 Ti at 2.18 Å, 2 Ca at 2.40 Å and 3 O at 2.49 to 2.58 Å, where O had 2 Ti at 1.95 Å, 2 Ca at 2.42 Å and 3 O at 2.49 to 2.64 Å. At a charge of 0 the defect has the localised electron. 48% of its orbital is on one Ti, with 31% in all on two more Ti nearby. The first Ti's 6 bonds to O, of 1.90 to 2.04 Å, lengthen by between 0.01 and 0.08 Å.", "The following capture's numbers are only for information, and aren't settled, since the energy of one of its two charges isn't. At a charge of 0 the defect can capture a hole from the valence-band top, which frees 3.75 eV. The atoms then move, by 0.9 amu^½ Å in mass-weighted distance, and give 0.61 eV to phonons, so the emission peaks at 3.15 eV. Of that relaxation, 0.32 eV is the correction for the cell's size, mostly for the ions' polarisation beyond it. The motion and its forces are only those within the cell. By the forces that set off that motion, the phonons' mean energy is 82 meV, and so the Huang–Rhys factor is 7.4. That makes the band 0.52 eV wide at half its height in the cold, and 0.55 eV at 300 K. The two states' parabolas cross 4.1 eV up, which is the classical barrier to capture without light. Any error in HSE06's gap passes into these energies.", "At a charge of −1 the extra electrons spread widely from each of the search's usual starting structures that settled in PBEsol, whose conduction band lies too low. So three distorted starting structures were relaxed again at a k-point where that band lies 0.25 eV higher. None gave a settled structure with those electrons localised in the gap. A DX centre isn't ruled out.", "An electron traps itself beside it by 0.54 eV, and in the perfect crystal by 0.43 eV, so the defect hardly binds it, and the energy and levels at a charge of 0 aren't counted.", "These numbers aren't settled, and are only for information. With the Fermi level at the valence-band top, the formation energy came out at 0.24 eV at a charge of 0. A localised carrier's energy is from an orbital of the distorted cell without it, and moves with its band edge from r²SCAN to HSE06. Counted from the valence-band top, the runs put the level (+1/0) at 3.75 eV.", "F₂ and O₂ are taken as no richer than at 1000 K and 1 bar, and all else is at 0 K. With the Fermi level less than 3.51 eV above the valence-band top its energy is below zero, so it would form until it had pushed the Fermi level back."], "on_the_method": {"known_error": "Twenty donors' levels were 0.15 eV from measured ones on average, but the seven deeper than 0.1 eV were 0.4 off and the worst 1.4; formation energies were 0.5 eV off for Schottky and Frenkel pairs, nearly all in halides, and a like calculation of neutral oxygen vacancies was 0.8 eV off."}}, "run_times": {"this_property": ["Our DFT code, r²SCAN single point (32 atoms, 24 k-points): 18 s on 4 vCPUs (AMD EPYC).", "Our DFT code, HSE06 single point with band energies (32 atoms, 16 k-points, bands at 4 k-points): 3.1 min on 16 vCPUs (AMD EPYC).", "Our DFT code, r²SCAN single point with band energies (32 atoms, 54 k-points, bands at 4 k-points): 24 s on 4 vCPUs (AMD EPYC).", "Our DFT code, r²SCAN DFPT Γ-point phonons, permittivity and Born charges with their ground state (32 atoms, 24 k-points, further k-points of its own for the field's response): 92 s on 16 vCPUs (AMD EPYC).", "pydefect, finite-size charge corrections, 13 runs: 2 to 3 s each on 4 vCPUs, summing to 31 s.", "Its runs, timed or not, include those on the perfect crystal, and any on an element, but not those behind its hull of competing phases."]}}